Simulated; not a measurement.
{"what": "The passage of one Nb atom through monolayer 1T-ZrS₂ with no defect.", "series": ["Metals through monolayer 1T-ZrS₂ with no defect (the metal changes)", "Nb through openings in monolayer 1T-ZrS₂ (the opening changes)", "Nb through sheets with no defect (the sheet changes)"], "method": "Plane-wave PAW DFT in our DFT code, with a smooth cutoff about 330 eV, Gaussian smearing of 0.01 eV, a dipole correction and a search for lower electronic states at each minimum and top. Structures, and every value that names no other method, are from r²SCAN+rVV10 on Γ alone, at its own lattice constant. The values of HSE06+rVV10, rev-vdW-DF2, RPBE are single points at those structures, and not their own minima or saddles. HSE06's rVV10 has our DFT code's own fitted damping. RPBE has no dispersion. Each value under energies includes the change that r²SCAN+rVV10 gave on a Γ-centred 3×3 k-mesh. The periodic cell is neutral, with one guest, and the sheet free-standing, with no substrate, metal film or field. Energies are static, with no zero-point or thermal terms, and with collinear spin and no spin–orbit coupling.", "search": "The learned potential PET-MAD-S 1.6 proposed the structures: it dropped the atom on up to ten spots of each face (or of one, where they're alike) and put it at 16 random places in the sheet, all within 2.4 Å of the cell's middle, and relaxed 5 ways through, of which 2 had their minima relaxed in DFT. The minima and tops given here were then relaxed in r²SCAN+rVV10, with every atom free and the cell fixed, the tops by a climbing elastic band. The atom was also dropped on any of the usual sites that those lacked in r²SCAN+rVV10 itself. The path is the lowest over all those hops, which may be joined through copies by symmetry. Hops that looked far lower than the highest weren't climbed. No path was tried on which the atom stays behind in place of one of the sheet's, so a lower route may exist. Bands were split at their relaxed dips, which then count as stops.", "lab_check": "The barriers are unchecked, as we found no measured one for a metal's passage through a known opening. Against related measurements, mostly on supported sheets or bulk crystals, r²SCAN+rVV10 missed two of our marks. Taking a top under the free atom's energy plus 0.3 eV as passable, it gave 4 of 5 reported outcomes (3 of them inferred with DFT's help), but not the only one that was blocked, Au at bilayer silica. For K on graphene it gave a binding 46% (0.46 eV) stronger, and a height just over 7% lower, than those on graphite, against marks of 25% and 7%. It met our marks on 6 bond lengths in graphene's holes (1.2% off on average; 4 are EXAFS fits of N-doped carbon powders) and on adatoms' sites and magnetism (5 of 6 right, but not Co's site).", "known_errors": "The search can miss a lower path or minimum. A second one, with other random starts and twice the effort, moved 5 of 58 random cases' barriers by over 0.1 eV: one down by 0.4 eV (53%), and four up by 8 to 14%. Another learned potential led DFT to a barrier over 0.1 eV lower in 2 of 27 (by 4 to 5%), and to such a deeper minimum in 1 of 28 (by 7% of its binding). Cells about twice as large moved 10 barriers by 0.05 eV on average (1.5% of their mean, but 45% of the smallest), and their binding energies by up to 7%, though the cases that depend most on the k-mesh weren't among them. In 4 cases VASP, on the same structures, differed by up to 0.02 eV in the barrier (at most 8%) and up to 0.13 eV in the binding energy (29% of that one).", "definitions": "A minimum counts if the guest has pulled none of the sheet's atoms from its place, or else only where no other was found. A landing is the lowest such one that an atom dropped from that side relaxed into, which can lie within the sheet, or at which the proposed paths stopped at over 1.9 Å from the middle on that side, if the way from there has the same top. A barrier is the path's top over that landing, so it leaves out the energy to get away again afterwards. The binding energy is the free atom's and the empty sheet's, less that of the deepest minimum that counts, which needn't lie on the path. A height is over the sheet's middle plane, as that lies about the atom. The solid metal is bcc Nb.", "doubts": ["Some of these results are doubtful; see the notes after them."], "empty_sheet": {"cell": "Zr16S32", "unstrained_lattice_constant_A": 3.678, "faces_are_alike": true, "widest_straight_channel_radius_to_the_nuclei_A": 1.21, "cell_moment_muB": {"r²SCAN+rVV10": 0.0, "HSE06+rVV10": 0.0, "rev-vdW-DF2": 0.0, "RPBE": 0.0}, "highest_filled_and_lowest_empty_level_from_the_upper_vacuum_eV": {"r²SCAN+rVV10": [-6.78, -5.27], "HSE06+rVV10": [-7.12, -5.12]}}, "free_atom_moment_muB": {"r²SCAN+rVV10": 5.0, "HSE06+rVV10": 5.0, "rev-vdW-DF2": 5.0, "RPBE": 5.0}, "energies": {"barrier_from_above_eV": {"r²SCAN+rVV10": 2.5, "HSE06+rVV10": 2.57, "rev-vdW-DF2": 2.18, "RPBE": 2.15}, "binding_energy_eV": {"r²SCAN+rVV10": 5.0, "HSE06+rVV10": 5.02, "rev-vdW-DF2": 5.78, "RPBE": 4.92}, "top_over_the_free_atom_eV": {"r²SCAN+rVV10": -2.5, "HSE06+rVV10": -2.45, "rev-vdW-DF2": -3.61, "RPBE": -2.76}, "deepest_minimum_over_the_solid_metal_eV": {"r²SCAN+rVV10": 1.76}, "top_over_the_solid_metal_eV": {"r²SCAN+rVV10": 4.27}}, "agreement": {"barrier_from_above": "The 4 functionals span 0.42 eV (17% of r²SCAN+rVV10's value), and agree on the sign.", "binding_energy": "The 4 functionals span 0.86 eV (17% of r²SCAN+rVV10's value), and agree on the sign.", "top_over_the_free_atom": "The 4 functionals span 1.16 eV (46% of r²SCAN+rVV10's value), and agree on the sign."}, "rates": {"about": "log₁₀ of the passages a second of an atom at the upper landing, by Arrhenius's law with an assumed, and not calculated, attempt frequency of 10¹³ per second. It leaves out getting away on the far side, and the atom's leaving by easier ways.", "at_100_C": {"r²SCAN+rVV10": -20.8, "HSE06+rVV10": -21.7, "rev-vdW-DF2": -16.4, "RPBE": -16.0, "spread_in_decades": 5.7}, "at_400_C": {"r²SCAN+rVV10": -5.7, "HSE06+rVV10": -6.2, "rev-vdW-DF2": -3.3, "RPBE": -3.1, "spread_in_decades": 3.1}}, "landing_from_above": {"height_A": 2.32, "nearest_neighbours_A": {"S": [2.35, 2.35, 2.35], "Zr": [3.03, 3.03, 3.25]}, "guest_hirshfeld_moment_muB": 0.57, "guest_bader_charge_e": 1.14, "largest_move_of_a_sheet_atom_A": 0.17, "cell_moment_muB": {"r²SCAN+rVV10": 1.0, "HSE06+rVV10": 1.0, "rev-vdW-DF2": 1.0, "RPBE": 1.0}, "highest_filled_and_lowest_empty_level_from_the_upper_vacuum_eV": {"r²SCAN+rVV10": [-5.4, -5.01], "HSE06+rVV10": [-5.61, -4.83]}}, "top_of_the_path": {"height_A": 0.02, "nearest_neighbours_A": {"S": [2.34, 2.34, 2.35, 2.42], "Zr": [2.87, 2.9, 3.28, 3.47]}, "guest_hirshfeld_moment_muB": 0.01, "guest_bader_charge_e": 1.49, "sheet_bonds_opened": ["S–Zr from 2.57 to 4.27 Å", "S–Zr from 2.57 to 4.73 Å", "S–Zr from 2.57 to 4.24 Å"], "sheet_bonds_made": ["S–Zr from 4.49 to 2.60 Å"], "largest_move_of_a_sheet_atom_A": 1.98, "cell_moment_muB": {"r²SCAN+rVV10": 1.0, "HSE06+rVV10": 1.0, "rev-vdW-DF2": 1.0, "RPBE": 1.0}, "highest_filled_and_lowest_empty_level_from_the_upper_vacuum_eV": {"r²SCAN+rVV10": [-5.4, -5.18], "HSE06+rVV10": [-5.5, -5.04]}, "energy_of_bending_the_sheet_alone_eV": 6.23}, "path": {"about": "From above to below, in r²SCAN+rVV10, without the finer mesh. Energies count from the landing from above, and the images' include the smearing's entropy.", "steps": [{"minimum_eV": 0.0, "height_A": 2.32, "nearest_neighbours_A": {"S": [2.35, 2.35, 2.35], "Zr": [3.03, 3.03, 3.25]}}, {"hop": "not climbed, as it looked far lower than the highest"}, {"minimum_eV": 0.47, "height_A": 1.39, "nearest_neighbours_A": {"S": [2.35, 2.35, 2.35, 2.59], "Zr": [2.96, 2.96, 2.96]}}, {"hop": "climbed", "top_eV": 2.25, "images_height_A": [1.39, 1.36, 1.27, 1.24, 0.89, 0.73], "images_eV": [0.47, 0.65, 0.82, 1.19, 2.25, 2.08], "images_cell_moment_muB": [1.0, 1.0, 1.0, 1.0, 1.0, 1.0]}, {"minimum_eV": 2.07, "height_A": 0.73, "nearest_neighbours_A": {"S": [2.29, 2.54, 2.56, 2.56, 2.62], "Zr": [2.9, 2.93, 3.26, 3.29]}}, {"hop": "climbed", "top_eV": 2.21, "images_height_A": [0.73, 0.6, 0.55, 0.5, 0.49], "images_eV": [2.07, 2.21, 2.2, 2.1, 2.06], "images_cell_moment_muB": [1.0, 1.0, 1.0, 1.0, 1.0]}, {"minimum_eV": 2.06, "height_A": 0.49, "nearest_neighbours_A": {"S": [2.36, 2.37, 2.46, 2.46, 2.79], "Zr": [2.78, 2.97, 3.24, 3.39]}}, {"hop": "a copy of another by symmetry", "top_eV": 2.28, "images_height_A": [0.49, 0.02, -0.4, -0.09, 0.07, -0.49, -1.23, -1.27], "images_eV": [2.06, 2.28, 1.46, 1.04, 0.82, 1.08, 0.88, 0.42], "images_cell_moment_muB": [1.0, 1.0, 1.0, 1.0, 1.0, 1.0, 1.0, 1.0]}, {"minimum_eV": 0.42, "height_A": -1.27, "nearest_neighbours_A": {"S": [2.41, 2.41, 2.51, 2.58, 2.81], "Zr": [2.86, 3.01, 3.01]}}, {"hop": "a copy of another by symmetry", "top_eV": 1.96, "images_height_A": [-1.27, -1.29, -0.86, -1.07, -1.35, -1.4, -1.39, -1.4, -1.39], "images_eV": [0.42, 0.66, 1.73, 1.96, 1.0, 0.65, 0.72, 0.69, 0.47], "images_cell_moment_muB": [1.0, 1.0, 1.0, 1.0, 1.0, 1.0, 1.0, 1.0, 1.0]}, {"minimum_eV": 0.47, "height_A": -1.39, "nearest_neighbours_A": {"S": [2.35, 2.35, 2.35, 2.59], "Zr": [2.96, 2.96, 2.96]}}, {"hop": "not climbed, as it looked far lower than the highest"}, {"minimum_eV": 0.0, "height_A": -2.32, "nearest_neighbours_A": {"S": [2.35, 2.35, 2.35], "Zr": [3.03, 3.03, 3.25]}}], "higher_paths_tops_eV": [2.44, 2.6]}, "structures": {"about": "Cartesian positions in Å, from r²SCAN+rVV10, of the guest and of 24 of the sheet's atoms about its way.", "cell": [[14.714, 0.0, 0.0], [-7.357, 12.742, 0.0], [0.0, 0.0, 17.0]], "empty": ["Zr -0.92 1.59 0.00", "S 0.92 0.53 1.44", "S -0.92 -0.53 -1.44", "Zr -2.76 4.78 0.00", "S -0.92 3.72 1.44", "S -2.76 2.65 -1.44", "Zr 0.92 -1.59 0.00", "S 2.76 -2.65 1.44", "S 0.92 -3.72 -1.44", "Zr 2.76 1.59 0.00", "S 4.60 0.53 1.44", "S 2.76 -0.53 -1.44", "Zr 0.92 4.78 0.00", "S 2.76 3.72 1.44", "S 0.92 2.65 -1.44", "Zr 4.60 -1.59 0.00", "S -4.60 -2.65 1.44", "Zr -4.60 1.59 0.00", "S -2.76 0.53 1.44", "S -4.60 -0.53 -1.44", "Zr -0.92 -4.78 0.00", "Zr -2.76 -1.59 0.00", "S -0.92 -2.65 1.44", "S -2.76 -3.72 -1.44"], "landing_from_above": ["Nb -0.88 -0.51 2.27", "Zr -0.91 1.51 0.01", "S 1.05 0.61 1.52", "S -0.90 -0.52 -1.55", "Zr -2.74 4.76 -0.01", "S -0.92 3.68 1.45", "S -2.75 2.66 -1.44", "Zr 0.85 -1.55 0.01", "S 2.73 -2.63 1.45", "S 0.93 -3.71 -1.44", "Zr 2.76 1.59 -0.08", "S 4.60 0.54 1.44", "S 2.77 -0.54 -1.47", "Zr 0.91 4.73 -0.01", "S 2.77 3.72 1.44", "S 0.91 2.67 -1.47", "Zr 4.56 -1.58 0.00", "S -4.54 -2.62 1.42", "Zr -4.62 1.63 -0.06", "S -2.84 0.54 1.52", "S -4.61 -0.52 -1.46", "Zr -0.90 -4.82 -0.06", "Zr -2.77 -1.60 -0.14", "S -0.96 -2.73 1.52", "S -2.76 -3.73 -1.46"], "top_of_the_path": ["Nb -0.52 0.57 0.23", "Zr -1.92 2.93 1.07", "S 1.17 0.06 1.77", "S -0.83 -0.78 -1.66", "Zr -2.94 5.06 -0.82", "S -0.51 4.17 2.54", "S -2.63 2.65 -1.48", "Zr 1.06 -1.84 -0.13", "S 2.92 -2.82 1.36", "S 0.84 -3.84 -1.66", "Zr 2.81 1.52 0.36", "S 4.72 0.42 1.53", "S 2.75 -0.40 -1.39", "Zr 0.93 4.85 0.63", "S 2.92 3.66 1.76", "S 0.43 2.59 -0.51", "Zr 4.62 -1.62 -0.10", "S -4.55 -2.61 1.35", "Zr -4.64 1.56 -0.32", "S -2.70 0.49 1.29", "S -4.58 -0.60 -1.66", "Zr -0.91 -4.84 -0.11", "Zr -2.78 -1.75 -0.25", "S -0.92 -2.69 1.30", "S -2.82 -3.87 -1.57"]}, "notes_on_the_results": {"doubts": ["The finer k-mesh moved r²SCAN+rVV10's binding energy from 5.40 to 5.00 eV, so it probably depends on the cell's size too."]}, "run_times": ["relaxation with r²SCAN+rVV10 in our DFT code (3 atoms): 7 s on 8 vCPUs (AMD EPYC).", "starting structures, relaxed by the learned potential PET-MAD-S 1.6 (48 atoms): 31 s on 4 vCPUs (AMD EPYC).", "r²SCAN+rVV10 relaxations in our DFT code, with searches for lower electronic states, 21 runs (48 to 49 atoms): 28 to 440 s each on 16 vCPUs (AMD EPYC, Intel Xeon).", "a search for resting places and paths, by the learned potential PET-MAD-S 1.6 (49 atoms): 608 s on 8 vCPUs (Intel Xeon).", "r²SCAN+rVV10 climbing elastic band in our DFT code, with a search for lower electronic states at its top, 15 runs (49 atoms): 238 to 1,962 s each on 16 vCPUs (AMD EPYC, Intel Xeon).", "single points in our DFT code, with searches for lower electronic states, by r²SCAN+rVV10, rev-vdW-DF2, RPBE, 4 runs (1 to 49 atoms): 87 to 760 s each on 16 vCPUs (AMD EPYC, Intel Xeon).", "HSE06+rVV10 single point in our DFT code, started from r²SCAN+rVV10's, with searches for lower electronic states, 2 runs (49 atoms): 23 to 28 s each on one H100.", "single points in our DFT code, with searches for lower electronic states, by r²SCAN+rVV10 (48 atoms): 156 s on 16 vCPUs (AMD EPYC).", "HSE06+rVV10 single point in our DFT code, started from r²SCAN+rVV10's, with searches for lower electronic states, 2 runs (1 to 48 atoms): 16 to 26 s each on one H200.", "r²SCAN+rVV10 relaxation of the solid metal in our DFT code (1 atoms): 13 s on 8 vCPUs (AMD EPYC)."]}